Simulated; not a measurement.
{"formula": "SrGa2O4", "space_group": "P2_1", "property": "point defect", "of": {"defect": "interstitial H"}, "method": {"name": "r²SCAN supercell at one k-point, searched from several starting structures in PBEsol, corrected for its size, and set against HSE06's band edges", "program": "VASP 6.6.1, with our DFT code for the band edges and the permittivity, and pydefect 0.10.1 for the correction", "known_error": "Hydrogen's levels were 0.07 eV from measured ones on average in eight semiconductors, though in wide gaps it came out deep where a shallow state is also seen; formation energies were 0.5 eV off for Schottky and Frenkel pairs, nearly all in halides, and a like calculation of neutral oxygen vacancies was 0.8 eV off."}, "notes": ["Charges from +1 to −1 were calculated, in a supercell of 56 atoms whose images lie 9.7 Å apart. There, at one mean-value k-point, away from Γ, VASP relaxed eleven defect structures with PBEsol, and then, with r²SCAN, the best at each charge that the defect held. A relaxation stops, often at its first step in the second functional, once it is predicted to gain under 4 meV more in the first or 8 meV in the second, and that gain is counted. One that runs out of steps may have up to 50 meV left. The size correction (after Kumagai and Oba) uses a static permittivity of 7.8 to 11.1 by axis.", "Only its likeliest places were calculated, so a lower one may have been missed. Only the nearest neighbours are listed, so longer bonds may be left out. HSE06 often makes so wide a gap too narrow, by a few tenths of an eV or, in the widest, by over 2 eV, so levels may lie further from one edge or both than is given, and one just inside the true gap may be missed. The edges' error also passes into the formation energies of charged states, and of those with a shallow or localised carrier.", "The remaining notes are on the crystal's structure and ground state.", "The gap in r²SCAN is typically 20 to 30% too narrow, by our tests."], "caution": "Some of these results are doubtful; see the notes after them.", "structure": {"cell": {"a": 5.316, "b": 8.984, "c": 8.496, "beta": 93.77}, "sites": [["Sr", "2a", 0.1964, 0, 0.0361], ["Sr", "2a", 0.2459, 0.008, 0.49], ["Ga", "2a", 0.1927, 0.6756, 0.3242], ["Ga", "2a", 0.2239, 0.6726, 0.7159], ["Ga", "2a", 0.2694, 0.3449, 0.2024], ["Ga", "2a", 0.2942, 0.333, 0.8094], ["O", "2a", 0.0627, 0.7931, 0.852], ["O", "2a", 0.0894, 0.4841, 0.7298], ["O", "2a", 0.0961, 0.7361, 0.5201], ["O", "2a", 0.1165, 0.1568, 0.7898], ["O", "2a", 0.3419, 0.4925, 0.3469], ["O", "2a", 0.3694, 0.4075, 0.0103], ["O", "2a", 0.3944, 0.8293, 0.2699], ["O", "2a", 0.4293, 0.1685, 0.2643]], "relaxed_in": "r²SCAN", "starting_structure": "a guess, made by putting other elements into another crystal's structure, and relaxing or resizing it with learned potentials"}, "values": {"host_band_gap_eV": 4.81, "stable_charges": [1, -1], "transition_levels": [{"charges": "+1/-1", "above_valence_band_eV": 3.97, "below_conduction_band_eV": 0.84}], "formation_energy_with_fermi_level_at_valence_band_top_eV": {"+1": -2.25, "-1": 5.69}, "formation_energy_with_fermi_level_in_mid_gap_eV": 0.15, "growth_for_these_energies": {"favours_the_defect": "most", "chemical_potentials_from_elements_at_0_K_eV": {"H": -0.71}, "in_equilibrium_with": ["H₂ gas at 1000 K and 1 bar"]}}, "ground_state": {"method": "r²SCAN", "program": "our DFT code", "energy_above_hull_meV_per_atom": 7, "magnetic_order": "none"}, "notes_on_the_results": {"notes": ["Aligned by the mean electrostatic potential, HSE06's valence-band top lies 0.77 eV below r²SCAN's, and its conduction-band bottom 0.34 eV above r²SCAN's, whose gap is 3.70 eV with the supercell's settings. Unless it is said below, a deep level stays put while those edges move, so its depth changes by that edge's shift.", "The level (+1/−1) takes more than one electron at once (negative U), and there the charge 0 lies 0.50 eV higher with its electron self-trapped (and its self-interaction taken out).", "At a charge of +1, it has 1 O at 1.02 Å. At a charge of −1, it has 1 Ga at 1.69 Å and 1 Sr at 2.37 Å.", "These further numbers aren't settled. The distortion that traps the electron costs 1.75 eV, so that its light would peak at 2.73 eV.", "With the Fermi level at the valence-band top, the formation energy is 2.22 eV at a charge of 0. By these runs that charge is never stable.", "H₂ is taken as no richer than at 1000 K and 1 bar, and all else is at 0 K. Steam and hydrogen's other gaseous compounds are counted only as solids at 0 K, so in a crystal that hydrogen reduces easily the true formation energy is higher. With the Fermi level less than 2.25 eV above the valence-band top its energy is below zero, so it would form until it had pushed the Fermi level back.", "The remaining notes are on the crystal's structure and ground state.", "The crystal lies 7 meV per atom above another structure of this formula, one from the Materials Project in space group P2_1/c."]}, "run_times": {"this_property": ["Our DFT code, r²SCAN single point (28 atoms, 24 k-points): 35 s on 4 vCPUs (Intel Xeon).", "Our DFT code, HSE06 single point (28 atoms, 16 k-points): 3.2 min on 16 vCPUs (Intel Xeon).", "Our DFT code, r²SCAN single point with band energies (28 atoms, 54 k-points, bands at 4 k-points): 11 s on 16 vCPUs (AMD EPYC).", "Our DFT code, r²SCAN DFPT Γ-point phonons, permittivity and Born charges with their ground state (28 atoms, 24 k-points, further k-points of its own for the field's response): 6.7 min on 16 vCPUs (Intel Xeon).", "pydefect, finite-size charge corrections, 14 runs: 2 to 3 s each on 4 vCPUs, summing to 32 s.", "Its runs, timed or not, include those on the perfect crystal, and any on an element, but not those behind its hull of competing phases."]}}